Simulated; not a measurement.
{"material": "amorphous SiO₂/largely crystalline HfO₂ with an oxide layer of 75% Ho and 25% U", "family": "dipole layers between amorphous silica and largely crystalline hafnia", "design": {"dopant": "U", "codopant": "Ho", "share": 75}, "added_cations_1e14_per_cm2": {"Ho": 5.44, "U": 1.81}, "method": "Learned potentials made this structure. NEP89 quenched the two films, and PET-MAD relaxed them, and then, with every mass set to 25 u, melted the middle of the stack at 5000 K, held it at 3200 K for 4.5 ps, cooled it to 1400 K in 9 ps and then to 100 K, and relaxed it. r²SCAN in our DFT code at 500 eV (PAW, Γ point, dipole correction) then relaxed it for up to 12 steps, towards 0.12 eV/Å. Atoms tagged 0 stayed where the potentials put them, and those tagged 2 moved as one body. The undoped stacks' and crystalline oxides' values were calculated beforehand in our DFT code, with the same PAW files. A threshold shift is the vacuum step of a blank, which is the same stack with a layer of HfO₂, less this stack's. The learned potential is poor for open 4f shells, so it melted Y in place of Ho, and only the DFT relaxation tells the two apart. There Ho is trivalent, with its 4f electrons held in the core, so their levels are left out of the gap.", "check_against_measurements": "This method missed its check: for six elements, differences between mean shifts were 0.32 V off, where 0.25 was allowed and predicting no change gives 0.44. That supports a large change's direction, and not its size. The other quantities are unchecked. No measured shift was compared for Ho. No measured shift was compared for U.", "limits": "There is no silicon channel, gate metal or fixed charge, and the layer was put at the interface by hand. The potentials have no explicit long-range electrostatics. PET-MAD's energies favour large dipoles more than r²SCAN's do, so it probably exaggerates differences between layers. The slab's free faces can set its gap. The melt's height is fixed by an assumed volume for each oxide, which the added thickness mostly repeats.", "note": "This is one small glass. Its step scatters from glass to glass by 0.6 to 1.2 V, depending on the layer, so only the mean of many is a prediction. A state's shares are as our DFT code divides it among the atoms, and another division would give other shares.", "caution": "Some of these results are doubtful; see the notes after them.", "zero_of_the_shifts": "The blank only adds HfO₂ to HfO₂, which should shift nothing, yet its vacuum step lies 0.26 ± 0.05 V from that of the stack with no layer, for an unknown cause. So the zero of these shifts is unsure by about that much, and those from the blank were mostly more negative than the measured ones. This layer's mean shift is negative from the blank and positive from the stack with no layer, so the calculation doesn't show which way it moves a threshold.", "threshold_shift_of_all_cells_V": {"mean": -0.225, "standard_error": 0.073, "cells": 126, "mean_from_the_stack_with_no_layer": 0.042}, "r2SCAN": {"vacuum_step_hafnia_less_silica_eV": -1.018, "slab_gap_eV": 1.386, "highest_filled_state_shares": {"O": 0.95, "Si": 0.0, "Hf": 0.04, "Ho": 0.0, "U": 0.0}, "lowest_empty_state_shares": {"O": 0.09, "Si": 0.0, "Hf": 0.0, "Ho": 0.0, "U": 0.91}, "threshold_shift_V": -0.642, "largest_force_left_eV_per_angstrom": 0.067, "dopants": {"Ho": {"effective_coordination_number": 5.2, "oxygen_bond_angstrom": 2.274, "share_of_its_oxygens_on_Si": 0.38, "share_of_its_oxygens_on_Hf": 0.62}, "U": {"effective_coordination_number": 4.48, "oxygen_bond_angstrom": 2.031, "share_of_its_oxygens_on_Si": 0.27, "share_of_its_oxygens_on_Hf": 0.64}}, "Si_O_Si_bridges": 41, "oxygens_on_one_Si": 14, "O_O_bonds": 0}, "structure_from_the_learned_potentials": {"cell_angstrom": [10.5, 10.5, 30.0], "elements": "O O O O O O Si O O O O Si O Si O O O O O O Si Si O O O Si O O Si Si O O Si O O O Si Si O O O Si O Si O Si O O O O O Si Si Si O O Si Si O Si O Si O Si O O O Si O O O Si O Hf Hf O O Hf O Hf Hf O O Hf O O Hf O O O O O Hf Hf Hf O O O O O O Hf O Hf O O O Hf O Hf O Hf Hf Hf O O Hf O O O O O O Hf O O O O O O O O Hf O O O Hf Hf O O Hf Hf O O O O O O O Ho Ho O O O O Ho O O U Ho Ho Ho U O O O O", "tags": "01110010100100101010101110010100001011001011010001100111001001001101110112221122112222222111111122212222122211122111112121111222112112212122211111111111111111111111111", "positions_angstrom": [[5.513, 0.102, 5.775], [9.53, 0.598, 9.939], [9.519, 4.678, 12.067], [6.102, 7.171, 10.58], [1.048, 9.253, 6.538], [4.401, 6.578, 8.663], [4.432, 3.585, 9.958], [0.268, 1.223, 5.734], [8.73, 9.626, 12.034], [9.171, 1.807, 7.72], [7.974, 6.078, 5.606], [8.781, 9.993, 15.079], [6.774, 4.021, 6.584], [9.333, 6.546, 8.347], [8.684, 6.983, 19.591], [2.059, 8.61, 8.852], [8.413, 7.064, 12.352], [5.366, 3.629, 8.665], [9.208, 6.353, 9.966], [2.837, 3.448, 9.225], [4.99, 7.756, 9.57], [8.251, 4.642, 6.384], [5.2, 2.405, 10.85], [7.117, 4.996, 11.329], [5.728, 0.569, 12.712], [6.03, 10.327, 8.789], [4.247, 4.987, 6.621], [6.385, 0.061, 10.315], [10.263, 1.562, 8.872], [2.293, 8.719, 10.454], [8.074, 7.434, 7.792], [4.642, 2.486, 6.366], [9.298, 1.867, 6.1], [9.106, 3.44, 5.662], [3.822, 3.102, 19.879], [2.879, 0.58, 6.274], [9.142, 0.592, 11.515], [0.478, 4.698, 12.786], [4.71, 0.629, 8.248], [7.489, 8.835, 5.679], [9.321, 1.016, 14.667], [4.408, 0.924, 6.658], [0.089, 0.947, 12.247], [1.711, 0.869, 12.032], [7.22, 0.104, 7.735], [6.253, 1.288, 11.388], [5.75, 8.758, 8.552], [9.016, 5.047, 7.773], [2.831, 7.26, 6.718], [2.253, 2.235, 11.412], [2.119, 10.242, 10.978], [1.318, 0.357, 6.654], [1.547, 7.996, 7.444], [1.663, 3.357, 10.401], [1.325, 7.828, 11.334], [1.448, 4.602, 11.438], [7.268, 7.373, 6.359], [4.265, 6.544, 7.041], [5.568, 6.654, 12.947], [5.257, 3.793, 7.053], [1.049, 0.831, 8.191], [5.741, 5.849, 11.583], [5.643, 7.14, 6.399], [7.098, 10.354, 6.123], [7.856, 1.668, 11.7], [3.91, 8.432, 10.566], [0.276, 7.023, 7.727], [3.137, 10.394, 14.759], [4.549, 4.905, 10.938], [0.301, 2.895, 9.647], [8.124, 0.929, 5.462], [8.551, 5.767, 11.375], [10.358, 1.104, 17.031], [0.382, 1.819, 24.108], [0.383, 7.074, 24.106], [5.636, 2.972, 24.529], [10.104, 9.067, 14.717], [8.629, 2.444, 17.681], [9.137, 8.224, 24.531], [9.134, 9.659, 23.002], [0.449, 3.758, 20.082], [4.176, 10.482, 19.039], [2.128, 8.222, 24.532], [7.382, 7.075, 24.111], [7.382, 0.57, 22.521], [3.882, 0.57, 22.519], [2.133, 4.408, 23.009], [5.633, 8.223, 24.538], [9.133, 5.781, 24.479], [5.736, 4.493, 20.85], [5.672, 1.603, 20.704], [9.066, 10.057, 20.826], [4.639, 8.397, 19.437], [3.543, 7.501, 15.929], [7.125, 0.116, 20.362], [6.782, 9.224, 18.695], [7.386, 3.296, 22.714], [3.883, 5.821, 22.524], [0.386, 5.813, 22.526], [5.871, 6.774, 19.676], [0.384, 3.287, 22.717], [3.882, 7.072, 24.11], [5.63, 0.532, 24.476], [2.132, 9.657, 23.001], [3.032, 5.592, 16.034], [0.383, 8.537, 22.708], [2.136, 5.78, 24.48], [5.634, 4.412, 23.005], [7.352, 1.673, 16.319], [3.587, 1.176, 20.529], [0.671, 3.365, 13.742], [5.632, 9.66, 23.007], [9.137, 4.41, 23.008], [7.491, 5.526, 20.318], [4.611, 4.788, 18.247], [9.824, 2.126, 19.385], [0.438, 9.376, 16.879], [10.22, 7.564, 17.641], [2.131, 2.969, 24.537], [7.189, 1.368, 18.786], [3.883, 3.295, 22.72], [2.068, 4.709, 20.889], [4.909, 2.266, 17.525], [5.755, 2.989, 19.189], [9.231, 4.516, 20.894], [9.132, 0.529, 24.475], [3.884, 8.543, 22.722], [0.382, 0.563, 22.523], [7.539, 4.056, 18.77], [5.612, 9.437, 20.965], [7.382, 5.822, 22.527], [2.156, 10.042, 20.938], [3.903, 5.243, 20.11], [9.133, 2.971, 24.534], [5.631, 5.781, 24.479], [1.899, 0.039, 15.846], [7.383, 1.826, 24.104], [3.984, 3.835, 16.504], [7.382, 8.544, 22.72], [2.132, 0.527, 24.473], [3.882, 1.822, 24.105], [0.391, 0.423, 20.319], [8.598, 6.086, 16.581], [6.502, 7.721, 16.336], [2.409, 0.68, 13.494], [0.619, 5.157, 18.64], [8.798, 9.581, 16.689], [2.112, 2.948, 16.187], [1.632, 2.023, 20.366], [0.382, 5.764, 16.412], [10.341, 7.974, 12.828], [7.33, 9.71, 14.475], [4.494, 0.602, 15.315], [4.316, 8.48, 17.438], [3.506, 8.85, 14.432], [5.602, 0.179, 17.292], [3.043, 7.13, 19.724], [9.83, 3.558, 16.375], [7.859, 7.56, 17.597], [6.19, 1.832, 14.51], [0.586, 7.232, 19.601], [6.704, 8.628, 12.665], [0.522, 2.066, 15.384], [0.544, 5.99, 13.776], [1.679, 7.832, 16.31], [5.136, 3.588, 14.996], [0.671, 9.539, 18.867]]}, "structure_after_r2SCAN": {"cell_angstrom": [10.5, 10.5, 30.0], "elements": "O O O O O O Si O O O O Si O Si O O O O O O Si Si O O O Si O O Si Si O O Si O O O Si Si O O O Si O Si O Si O O O O O Si Si Si O O Si Si O Si O Si O Si O O O Si O O O Si O Hf Hf O O Hf O Hf Hf O O Hf O O Hf O O O O O Hf Hf Hf O O O O O O Hf O Hf O O O Hf O Hf O Hf Hf Hf O O Hf O O O O O O Hf O O O O O O O O Hf O O O Hf Hf O O Hf Hf O O O O O O O Ho Ho O O O O Ho O O U Ho Ho Ho U O O O O", "tags": "01110010100100101010101110010100001011001011010001100111001001001101110112221122112222222111111122212222122211122111112121111222112112212122211111111111111111111111111", "positions_angstrom": [[5.513, 0.102, 5.775], [9.536, 0.583, 9.929], [9.461, 4.61, 12.0], [6.081, 7.155, 10.568], [1.048, 9.253, 6.538], [4.401, 6.578, 8.663], [4.425, 3.565, 9.95], [0.268, 1.223, 5.734], [8.708, 9.574, 11.983], [9.171, 1.807, 7.72], [7.974, 6.078, 5.606], [8.598, 9.885, 15.037], [6.774, 4.021, 6.584], [9.333, 6.546, 8.347], [8.502, 6.588, 19.314], [2.059, 8.61, 8.852], [8.364, 7.009, 12.322], [5.366, 3.629, 8.665], [9.207, 6.357, 9.963], [2.837, 3.448, 9.225], [4.982, 7.762, 9.563], [8.251, 4.642, 6.384], [5.199, 2.382, 10.832], [7.074, 4.974, 11.25], [5.693, 0.49, 12.635], [6.03, 10.327, 8.789], [4.247, 4.987, 6.621], [6.413, 0.04, 10.301], [10.263, 1.562, 8.872], [2.294, 8.727, 10.446], [8.074, 7.434, 7.792], [4.642, 2.486, 6.366], [9.298, 1.867, 6.1], [9.106, 3.44, 5.662], [3.626, 2.704, 19.569], [2.879, 0.58, 6.274], [9.122, 0.55, 11.498], [0.408, 4.64, 12.738], [4.71, 0.629, 8.248], [7.489, 8.835, 5.679], [9.166, 0.875, 14.505], [4.408, 0.924, 6.658], [0.071, 0.904, 12.236], [1.686, 0.844, 11.972], [7.22, 0.104, 7.735], [6.255, 1.266, 11.364], [5.75, 8.758, 8.552], [9.016, 5.047, 7.773], [2.831, 7.26, 6.718], [2.221, 2.242, 11.423], [2.12, 10.276, 10.879], [1.318, 0.357, 6.654], [1.547, 7.996, 7.444], [1.656, 3.358, 10.389], [1.32, 7.869, 11.346], [1.41, 4.599, 11.419], [7.268, 7.373, 6.359], [4.265, 6.544, 7.041], [5.536, 6.622, 12.921], [5.257, 3.793, 7.053], [1.049, 0.831, 8.191], [5.707, 5.822, 11.556], [5.643, 7.14, 6.399], [7.098, 10.354, 6.123], [7.852, 1.629, 11.685], [3.908, 8.433, 10.569], [0.276, 7.023, 7.727], [2.998, 10.115, 14.613], [4.512, 4.882, 10.931], [0.293, 2.896, 9.64], [8.124, 0.929, 5.462], [8.511, 5.724, 11.329], [10.273, 0.785, 16.818], [0.181, 1.406, 23.846], [0.182, 6.661, 23.844], [5.434, 2.559, 24.267], [9.936, 8.968, 14.632], [8.462, 2.132, 17.519], [8.935, 7.81, 24.268], [8.932, 9.246, 22.74], [0.271, 3.389, 19.85], [4.009, 10.109, 18.732], [1.926, 7.808, 24.27], [7.181, 6.662, 23.849], [7.181, 0.156, 22.259], [3.681, 0.156, 22.257], [1.932, 3.995, 22.747], [5.432, 7.81, 24.276], [8.932, 5.368, 24.217], [5.556, 4.081, 20.591], [5.457, 1.201, 20.45], [8.865, 9.658, 20.571], [4.444, 7.997, 19.165], [3.337, 7.159, 15.629], [6.927, -0.287, 20.118], [6.593, 8.829, 18.472], [7.185, 2.883, 22.452], [3.682, 5.408, 22.262], [0.185, 5.399, 22.264], [5.65, 6.389, 19.481], [0.183, 2.873, 22.455], [3.681, 6.658, 23.848], [5.429, 0.118, 24.214], [1.93, 9.243, 22.739], [2.783, 5.26, 15.823], [0.181, 8.123, 22.446], [1.934, 5.366, 24.218], [5.433, 3.999, 22.743], [7.272, 1.291, 16.139], [3.395, 0.772, 20.262], [0.574, 3.331, 13.72], [5.431, 9.247, 22.745], [8.935, 3.997, 22.746], [7.294, 5.149, 20.084], [4.46, 4.446, 18.021], [9.633, 1.749, 19.175], [0.311, 9.086, 16.685], [10.056, 7.226, 17.405], [1.93, 2.555, 24.275], [7.023, 0.994, 18.572], [3.682, 2.881, 22.458], [1.888, 4.311, 20.641], [4.828, 1.928, 17.202], [5.571, 2.596, 18.942], [9.024, 4.121, 20.637], [8.93, 0.116, 24.212], [3.682, 8.13, 22.459], [0.181, 0.149, 22.261], [7.358, 3.687, 18.51], [5.382, 9.049, 20.699], [7.18, 5.409, 22.264], [1.977, 9.646, 20.677], [3.717, 4.858, 19.877], [8.932, 2.558, 24.272], [5.43, 5.368, 24.217], [1.79, -0.251, 15.71], [7.182, 1.412, 23.842], [3.796, 3.545, 16.323], [7.181, 8.13, 22.458], [1.93, 0.114, 24.211], [3.68, 1.408, 23.843], [0.196, 0.043, 20.098], [8.459, 5.776, 16.268], [6.48, 7.469, 16.068], [2.345, 0.583, 13.436], [0.431, 4.81, 18.423], [8.638, 9.353, 16.613], [1.975, 2.586, 16.06], [1.445, 1.634, 20.114], [0.216, 5.466, 16.186], [10.276, 7.921, 12.77], [7.178, 9.558, 14.398], [4.393, 0.221, 15.164], [4.197, 8.045, 17.14], [3.252, 8.581, 14.178], [5.484, -0.215, 17.086], [2.83, 6.735, 19.453], [9.729, 3.233, 16.238], [7.769, 7.241, 17.353], [5.965, 1.605, 14.493], [0.432, 6.863, 19.367], [6.679, 8.566, 12.559], [0.402, 1.804, 15.196], [0.442, 5.945, 13.709], [1.514, 7.532, 16.089], [4.92, 3.385, 14.79], [0.49, 9.147, 18.675]]}, "notes_on_the_results": {"known_limit": "Where our DFT code holds a lanthanide's 4f shell in the core, it uses pslibrary's PAW files with an added f projector. That projector was set by agreement with VASP, so a repeat in VASP isn't wholly independent. "}, "run_times": ["melt and quench of 2 cells with the learned potential PET-MAD, 64 runs (167 atoms): 2,405 to 5,706 s each on 4 vCPUs (AMD EPYC, Intel Xeon).", "r²SCAN relaxation in our DFT code, 128 runs (167 atoms): 357 to 2,439 s each on 16 vCPUs (AMD EPYC, Intel Xeon).", "HSE06 single point in our DFT code, 4 runs (167 atoms): 671 to 1,507 s each on 16 vCPUs (AMD EPYC, Intel Xeon)."]}